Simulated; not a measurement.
{"formula": "CuFeSe2", "space_group": "P-42m", "property": "the gap and the moments in a hybrid functional", "method": {"name": "a hybrid functional, starting from the crystal as relaxed in r²SCAN", "program": "dft", "settings": {"hybrid": "PBE0"}, "run_in": "PBE0", "as_run": ["The DFT code calculated the crystal as relaxed in r²SCAN, with no atom moved and in its magnetic order, in PBE0, which has 25% exact exchange at every range, with the rest of exchange and correlation from PBE."], "in_general": "Bands and any moments are made self-consistent in the hybrid from the ground state's magnetic order, with atoms held and without spin–orbit coupling. The less a crystal screens, the more exact exchange it needs. In our tests against 125 nonmagnetic solids' measured gaps, HSE06 was mostly nearer where PBE0 gave under 5 eV, which averaged 0.5 too wide. PBE0 was nearer above. Beyond 6.5 eV both fell short. The DFT code gives the levels and the moments, and our own scripts find the band edges among them.", "caveats": ["X-rays barely tell Cu from Fe. Here Fe is on two sites in equal numbers, as Mössbauer spectra show. The structure was published in P-42c, but lies within 0.1 Å of one in P-42m with half the cell."]}, "notes": ["The DFT code calculated the crystal as relaxed in r²SCAN, with no atom moved and in its magnetic order, in PBE0, which has 25% exact exchange at every range, with the rest of exchange and correlation from PBE."], "values": {"band_gap_by_PBE0_in_eV": 2.21}, "structure": {"cell": {"a": 5.54, "c": 5.595}, "sites": [["Cu", "2e", 0.5, 0, 0], ["Fe", "1a", 0, 0, 0], ["Fe", "1c", 0, 0, 0.5], ["Se", "4n", 0.2474, 0.2474, 0.2536]], "relaxed_in": "r²SCAN", "starting_structure": "a guess, made by exchanging Cu and Fe in an entry of the Crystallography Open Database"}, "notes_on_the_results": {"notes": ["Band gap (PBE0): 2.21 eV, indirect. The least direct gap is 2.28 eV. That is in the zone of the magnetic cell, which is twice as large as the crystal's primitive cell and folds its bands. r²SCAN's own gap is 0.58 eV, and its least direct gap is 0.86 eV.", "Moments in PBE0: Fe2 3.61 (3.29 before), Fe1 3.51 (3.18 before) μB, with a net moment of 0.00 μB per formula unit."]}, "run_times": {"this_calculation": ["PBE0 single point (16 atoms, 24 k-points, spin-polarised): 2.6 min on 16 vCPUs (AMD EPYC).", "PBE0 single point with band energies (16 atoms, 24 k-points, bands at 8 k-points, spin-polarised): 2.1 min on 16 vCPUs (AMD EPYC).", "Together these used 76 vCPU-minutes."]}}